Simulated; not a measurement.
{"material": "amorphous SiO₂/largely crystalline HfO₂ with an oxide layer of 50% Bi and 50% Zr", "family": "dipole layers between amorphous silica and largely crystalline hafnia", "design": {"dopant": "Bi", "codopant": "Zr", "share": 50}, "added_cations_1e14_per_cm2": {"Bi": 3.63, "Zr": 3.63}, "method": "Learned potentials made this structure. NEP89 quenched the two films, and PET-MAD relaxed them, and then, with every mass set to 25 u, melted the middle of the stack at 5000 K, held it at 3200 K for 4.5 ps, cooled it to 1400 K in 9 ps and then to 100 K, and relaxed it. r²SCAN at 500 eV (PAW, Γ point, dipole correction) then relaxed it for up to 12 steps, towards 0.12 eV/Å. Atoms tagged 0 stayed where the potentials put them, and those tagged 2 moved as one body. The undoped stacks' and crystalline oxides' values were calculated beforehand in the DFT code, with the same PAW files. A threshold shift is the vacuum step of a blank, which is the same stack with a layer of HfO₂, less this stack's.", "check_against_measurements": "This method missed its check: for six elements, differences between mean shifts were 0.32 V off, where 0.25 was allowed and predicting no change gives 0.44. That supports a large change's direction, and not its size. The other quantities are unchecked. No measured shift was compared for Bi. No measured shift was compared for Zr.", "limits": "There is no silicon channel, gate metal or fixed charge, and the layer was put at the interface by hand. The potentials have no explicit long-range electrostatics. PET-MAD's energies favour large dipoles more than r²SCAN's do, so it probably exaggerates differences between layers. The slab's free faces can set its gap. The melt's height is fixed by an assumed volume for each oxide, which the added thickness mostly repeats.", "note": "This is one small glass. Its step scatters from glass to glass by 0.6 to 1.2 V, depending on the layer, so only the mean of many is a prediction. A state's shares are as the DFT code divides it among the atoms, and another division would give other shares.", "zero_of_the_shifts": "The blank only adds HfO₂ to HfO₂, which should shift nothing, yet its vacuum step lies 0.26 ± 0.05 V from that of the stack with no layer, for an unknown cause. So the zero of these shifts is unsure by about that much, and those from the blank were mostly more negative than the measured ones.", "threshold_shift_of_all_cells_V": {"mean": -0.333, "standard_error": 0.068, "cells": 127, "mean_from_the_stack_with_no_layer": -0.069}, "r2SCAN": {"vacuum_step_hafnia_less_silica_eV": -1.247, "slab_gap_eV": 4.112, "highest_filled_state_shares": {"O": 0.91, "Si": 0.02, "Hf": 0.01, "Zr": 0.01, "Bi": 0.04}, "lowest_empty_state_shares": {"O": 0.4, "Si": 0.0, "Hf": 0.43, "Zr": 0.05, "Bi": 0.11}, "threshold_shift_V": -0.577, "largest_force_left_eV_per_angstrom": 0.173, "dopants": {"Bi": {"effective_coordination_number": 3.3, "oxygen_bond_angstrom": 2.156, "share_of_its_oxygens_on_Si": 0.5, "share_of_its_oxygens_on_Hf": 0.57}, "Zr": {"effective_coordination_number": 5.1, "oxygen_bond_angstrom": 2.072, "share_of_its_oxygens_on_Si": 0.42, "share_of_its_oxygens_on_Hf": 0.63}}, "Si_O_Si_bridges": 41, "oxygens_on_one_Si": 14, "O_O_bonds": 0}, "structure_from_the_learned_potentials": {"cell_angstrom": [10.5, 10.5, 29.0], "elements": "O Si O O O O O O Si Si O O O Si O O O Si O O Si O O O Si Si O Si Si Si Si O O O O O O Si Si O Si O Si O O O O O Si Si O O O Si O O O Si O O Si O Si O O Si Si O O O O O Hf O O O Hf O O O O O O O O O Hf O Hf O O O O O O O Hf O O O O O Hf O Hf O O O Hf O Hf Hf Hf O O O Hf O Hf Hf O O O Hf Hf O Hf O Hf O O Hf O O O Hf O Hf Hf Hf O Hf O O O O O Zr Bi O Zr O Bi Bi Zr O O O O O O O Bi O Zr O", "tags": "1100001100011111010100011011000110001000100101011100010010010101011010002121112222112222121221221112211112122222121211112112212221221111121221111111111111111111111111", "positions_angstrom": [[0.63, 6.138, 10.778], [0.808, 1.068, 9.171], [7.84, 9.416, 5.594], [8.157, 5.403, 7.384], [1.144, 0.239, 5.841], [3.814, 4.537, 5.582], [7.23, 8.756, 10.016], [7.179, 0.812, 9.407], [5.002, 1.686, 6.117], [2.759, 5.348, 6.544], [5.724, 2.92, 5.371], [5.53, 1.371, 15.101], [4.835, 10.229, 9.914], [2.698, 8.189, 14.068], [5.735, 5.58, 12.785], [6.254, 9.254, 14.236], [7.448, 3.324, 8.892], [9.653, 5.676, 11.162], [1.737, 1.59, 7.963], [1.939, 8.743, 15.367], [8.158, 5.497, 5.756], [0.932, 2.723, 5.643], [3.029, 6.828, 5.963], [9.152, 4.88, 9.832], [8.496, 8.438, 11.007], [9.995, 9.21, 8.647], [8.583, 9.507, 12.184], [1.651, 1.084, 11.389], [6.322, 9.556, 6.16], [4.019, 7.942, 6.579], [8.679, 4.283, 8.434], [5.379, 5.873, 9.957], [8.554, 6.888, 11.436], [1.177, 5.092, 6.443], [6.14, 9.698, 7.778], [0.122, 8.522, 5.598], [0.792, 0.776, 12.702], [4.744, 5.787, 8.441], [5.435, 4.437, 5.825], [9.903, 0.354, 8.696], [5.058, 6.413, 11.54], [5.652, 0.36, 5.5], [0.051, 3.935, 6.221], [3.473, 6.238, 11.619], [9.838, 3.474, 7.616], [5.339, 2.287, 10.312], [8.956, 8.503, 7.634], [1.585, 10.465, 10.156], [2.502, 4.164, 15.997], [6.344, 2.159, 9.008], [4.578, 7.365, 8.015], [5.369, 8.294, 5.747], [9.338, 4.465, 5.267], [5.294, 9.283, 12.943], [8.583, 6.984, 5.356], [2.973, 9.179, 6.488], [0.774, 2.157, 10.409], [1.333, 9.26, 6.445], [5.412, 1.902, 7.662], [3.235, 1.365, 11.58], [9.041, 8.372, 6.012], [3.803, 7.07, 14.756], [1.845, 1.586, 6.344], [3.731, 9.291, 13.405], [5.596, 4.886, 7.388], [4.702, 0.949, 11.024], [6.344, 9.91, 9.336], [3.397, 1.702, 5.934], [9.865, 8.606, 10.106], [3.217, 5.222, 8.127], [0.969, 8.95, 8.002], [6.674, 5.241, 5.127], [6.367, 7.671, 23.447], [1.696, 1.165, 18.7], [10.324, 5.932, 23.82], [3.821, 2.569, 20.175], [7.12, 0.221, 15.418], [9.2, 2.151, 20.186], [2.266, 9.428, 23.868], [5.07, 9.42, 23.817], [2.584, 4.173, 22.044], [10.365, 4.184, 21.857], [9.721, 0.456, 18.154], [6.485, 2.029, 19.846], [2.266, 5.923, 23.861], [7.84, 0.674, 22.056], [6.366, 0.672, 23.444], [7.512, 9.425, 23.873], [9.835, 4.013, 19.582], [10.371, 0.675, 21.86], [10.022, 3.274, 17.628], [10.316, 2.436, 23.811], [2.59, 0.673, 22.052], [1.175, 6.743, 18.898], [5.121, 7.665, 21.858], [7.843, 7.678, 22.062], [6.314, 7.813, 19.979], [5.019, 4.025, 18.255], [7.374, 1.684, 17.14], [5.113, 4.17, 21.851], [2.26, 2.428, 23.862], [4.976, 7.636, 18.603], [7.861, 0.783, 19.004], [9.101, 9.558, 20.212], [4.758, 0.76, 19.675], [10.373, 7.689, 21.868], [5.47, 7.997, 11.906], [7.837, 4.179, 22.05], [3.704, 5.922, 22.334], [7.507, 2.425, 23.862], [8.955, 5.928, 22.346], [1.116, 4.177, 23.44], [8.046, 7.399, 16.871], [5.119, 0.667, 21.856], [3.816, 9.487, 20.254], [5.069, 5.916, 23.812], [10.009, 7.7, 19.545], [4.719, 0.923, 17.74], [2.861, 7.778, 19.509], [3.022, 4.201, 19.005], [5.065, 2.423, 23.809], [8.818, 0.458, 14.536], [7.936, 7.475, 18.813], [1.122, 7.678, 23.45], [1.117, 0.677, 23.445], [1.164, 9.032, 19.891], [3.706, 9.424, 22.339], [7.512, 5.921, 23.871], [8.95, 2.428, 22.337], [3.484, 5.867, 20.136], [10.322, 9.436, 23.831], [3.7, 2.424, 22.332], [9.974, 7.927, 17.378], [6.486, 5.926, 20.415], [9.409, 5.902, 20.26], [8.148, 3.672, 16.656], [9.089, 3.156, 15.02], [6.362, 4.172, 23.439], [0.372, 0.337, 19.844], [8.959, 9.428, 22.351], [2.591, 7.676, 22.055], [6.196, 4.089, 19.831], [2.836, 8.297, 17.623], [1.248, 3.8, 19.54], [6.334, 4.043, 15.783], [6.465, 9.942, 19.562], [3.889, 4.152, 15.14], [10.097, 4.803, 14.481], [4.744, 8.53, 16.578], [2.864, 2.934, 17.057], [1.284, 7.263, 16.7], [7.872, 4.198, 18.692], [2.047, 7.591, 10.912], [9.156, 0.985, 12.601], [5.314, 5.555, 14.735], [6.174, 6.852, 16.082], [0.669, 6.326, 15.115], [2.439, 5.376, 17.09], [5.556, 0.26, 12.235], [1.644, 7.789, 12.928], [9.667, 4.818, 12.536], [7.325, 9.279, 16.77], [0.677, 1.601, 16.902], [1.25, 3.724, 15.118], [4.98, 2.552, 16.535], [8.704, 5.61, 16.02]]}, "structure_after_r2SCAN": {"cell_angstrom": [10.5, 10.5, 29.0], "elements": "O Si O O O O O O Si Si O O O Si O O O Si O O Si O O O Si Si O Si Si Si Si O O O O O O Si Si O Si O Si O O O O O Si Si O O O Si O O O Si O O Si O Si O O Si Si O O O O O Hf O O O Hf O O O O O O O O O Hf O Hf O O O O O O O Hf O O O O O Hf O Hf O O O Hf O Hf Hf Hf O O O Hf O Hf Hf O O O Hf Hf O Hf O Hf O O Hf O O O Hf O Hf Hf Hf O Hf O O O O O Zr Bi O Zr O Bi Bi Zr O O O O O O O Bi O Zr O", "tags": "1100001100011111010100011011000110001000100101011100010010010101011010002121112222112222121221221112211112122222121211112112212221221111121221111111111111111111111111", "positions_angstrom": [[0.486, 5.919, 11.311], [0.816, 1.054, 9.178], [7.84, 9.416, 5.594], [8.157, 5.403, 7.384], [1.144, 0.239, 5.841], [3.814, 4.537, 5.582], [7.188, 8.762, 10.038], [7.172, 0.812, 9.41], [5.002, 1.686, 6.117], [2.759, 5.348, 6.544], [5.724, 2.92, 5.371], [5.241, 1.174, 14.812], [4.804, 10.25, 9.861], [2.466, 8.21, 13.868], [5.538, 5.54, 12.736], [6.252, 9.062, 14.1], [7.448, 3.324, 8.892], [9.42, 5.616, 11.219], [1.737, 1.59, 7.963], [1.528, 8.643, 15.097], [8.158, 5.497, 5.756], [0.932, 2.723, 5.643], [3.029, 6.828, 5.963], [9.173, 5.037, 9.728], [8.472, 8.457, 11.007], [9.995, 9.21, 8.647], [8.613, 9.565, 12.128], [1.623, 1.052, 11.404], [6.322, 9.556, 6.16], [4.019, 7.942, 6.579], [8.679, 4.283, 8.434], [5.336, 5.846, 9.954], [8.441, 6.916, 11.481], [1.177, 5.092, 6.443], [6.14, 9.698, 7.778], [0.122, 8.522, 5.598], [0.786, 0.802, 12.741], [4.744, 5.787, 8.441], [5.435, 4.437, 5.825], [9.903, 0.354, 8.696], [4.889, 6.372, 11.49], [5.652, 0.36, 5.5], [0.051, 3.935, 6.221], [3.309, 6.122, 11.508], [9.838, 3.474, 7.616], [5.328, 2.278, 10.319], [8.956, 8.503, 7.634], [1.559, 10.43, 10.167], [2.044, 3.931, 15.654], [6.336, 2.157, 9.013], [4.578, 7.365, 8.015], [5.369, 8.294, 5.747], [9.338, 4.465, 5.267], [5.174, 9.211, 12.911], [8.583, 6.984, 5.356], [2.973, 9.179, 6.488], [0.774, 2.137, 10.414], [1.333, 9.26, 6.445], [5.412, 1.902, 7.662], [3.207, 1.344, 11.568], [9.041, 8.372, 6.012], [3.347, 6.926, 14.542], [1.845, 1.586, 6.344], [3.686, 9.293, 13.579], [5.596, 4.886, 7.388], [4.669, 0.931, 11.007], [6.326, 9.918, 9.334], [3.397, 1.702, 5.934], [9.84, 8.516, 10.071], [3.217, 5.222, 8.127], [0.969, 8.95, 8.002], [6.674, 5.241, 5.127], [5.823, 7.328, 23.111], [1.231, 0.79, 18.368], [9.779, 5.589, 23.484], [3.325, 2.244, 19.842], [6.892, 0.129, 15.258], [8.72, 1.82, 19.862], [1.721, 9.086, 23.532], [4.526, 9.077, 23.481], [2.04, 3.83, 21.708], [9.82, 3.841, 21.521], [9.232, 0.203, 17.806], [5.991, 1.609, 19.49], [1.722, 5.58, 23.526], [7.295, 0.331, 21.72], [5.821, 0.329, 23.108], [6.967, 9.082, 23.537], [9.349, 3.68, 19.286], [9.826, 0.332, 21.524], [9.566, 3.062, 17.3], [9.772, 2.093, 23.475], [2.045, 0.33, 21.716], [0.647, 6.446, 18.519], [4.576, 7.322, 21.523], [7.298, 7.335, 21.727], [5.786, 7.412, 19.665], [4.515, 3.68, 17.969], [6.887, 1.544, 16.869], [4.569, 3.827, 21.515], [1.715, 2.085, 23.526], [4.396, 7.297, 18.325], [7.309, 0.297, 18.609], [8.541, 9.256, 19.834], [4.218, 0.424, 19.346], [9.828, 7.346, 21.532], [5.207, 7.969, 11.823], [7.292, 3.836, 21.714], [3.16, 5.58, 21.998], [6.963, 2.082, 23.526], [8.41, 5.585, 22.011], [0.572, 3.834, 23.104], [7.591, 7.306, 16.527], [4.575, 0.324, 21.52], [3.239, 9.18, 19.93], [4.525, 5.573, 23.476], [9.49, 7.382, 19.202], [4.24, 0.574, 17.382], [2.296, 7.463, 19.222], [2.507, 3.893, 18.659], [4.52, 2.08, 23.473], [8.726, 0.299, 14.592], [7.407, 7.152, 18.437], [0.578, 7.335, 23.114], [0.572, 0.334, 23.109], [0.597, 8.716, 19.601], [3.161, 9.081, 22.003], [6.968, 5.578, 23.535], [8.405, 2.086, 22.001], [2.92, 5.541, 19.818], [9.777, 9.093, 23.495], [3.156, 2.081, 21.997], [9.516, 7.753, 17.059], [5.967, 5.541, 20.096], [8.906, 5.585, 19.929], [7.664, 3.497, 16.43], [8.556, 2.968, 14.747], [5.818, 3.83, 23.103], [-0.156, 0.055, 19.503], [8.414, 9.086, 22.015], [2.046, 7.333, 21.719], [5.687, 3.677, 19.545], [2.308, 8.12, 17.365], [0.772, 3.413, 19.231], [5.838, 3.885, 15.605], [5.87, 9.534, 19.278], [3.449, 3.926, 14.832], [9.593, 4.64, 14.272], [4.223, 8.459, 16.456], [2.364, 2.68, 16.707], [0.818, 7.091, 16.33], [7.376, 3.864, 18.455], [1.829, 7.319, 10.672], [9.147, 1.017, 12.71], [4.863, 5.422, 14.594], [5.712, 6.76, 15.885], [0.147, 6.256, 14.709], [1.954, 5.157, 16.727], [5.487, 0.174, 12.201], [1.606, 8.143, 12.524], [9.048, 4.546, 12.368], [6.973, 9.308, 16.767], [0.189, 1.33, 16.584], [0.77, 3.569, 14.769], [4.532, 2.296, 16.211], [8.233, 5.444, 15.794]]}, "run_times": ["melt and quench of 2 cells with the learned potential PET-MAD, 64 runs (166 atoms): 2,964 to 5,564 s each on 4 vCPUs (AMD EPYC).", "r²SCAN relaxation, 128 runs (166 atoms): 110 to 725 s each on 16 vCPUs (AMD EPYC, Intel Xeon).", "HSE06 single point, 4 runs (166 atoms): 494 to 808 s each on 16 vCPUs (AMD EPYC, Intel Xeon)."]}